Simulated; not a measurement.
{"fragment": "HCOO", "formula": "CHO2", "covered_by": "CO*, 10 in the cell, or 9.4 a nm²", "face": "Rh(211)", "about": "Part of a network of reactions for the thermal atomic layer deposition of Rh on itself. The slab was cut from the crystal at rev-vdW-DF2's lattice (a = 3.811 Å), and is 8.4 Å thick, with its lowest 50% of atoms held. It has (111) terraces three atoms wide, between (100) steps. In rev-vdW-DF2's tests of this slab with Cl, CO and an adatom, a finer k-mesh than the energies' moved an energy of adsorption by up to 0.02 eV (1.3%), a wider cell (where the site was the same) by 0.006 eV (0.4%), and more held layers by 0.03 eV (1.7%), where the percentages are of those energies' mean size. The clean slab has no moment in rev-vdW-DF2, but r²SCAN+rVV10 has a magnetic state that is 2 meV an atom lower, which isn't used.", "method": "Plane-wave PAW DFT in our DFT code. rev-vdW-DF2 made the structures and vibrations, from starts that learned potentials proposed, and r²SCAN+rVV10, optB88-vdW and RPBE are single points on those structures. optB88-vdW is close kin to rev-vdW-DF2, so their agreement shows little. RPBE has no dispersion, so it binds large fragments too weakly, to the slab and to each other. A star marks what is adsorbed. Energies are electronic, with no zero-point energy unless they say so. PET-MAD ran with D3 dispersion. The slab is Rh72, with its lowest 36 atoms held, in a cell of 1.07 nm² by 25 Å, with a dipole correction. Its k-mesh is 2×2 shifted for structures and 3×3 for energies, which are extrapolated from a Gaussian smearing of 0.2 eV. Each energy had a search for lower electronic states. rev-vdW-DF2's also tested for a magnet, and the other methods have spin only where it found one. In a bond or a structure the slab's atoms are marked (s) and the layer's (l), and z is from the slab's highest atom under the layer alone. Atoms count as bonded within 1.22 times the sum of their covalent radii plus 0.1 Å, and hollows of different stacking aren't told apart. Wavenumbers are with the slab held still, so by the reduced mass the stretch of a bond to one of its atoms is too low, by up to about half where that atom is much the lighter. The layer is held still too, so the stretch of a heavy atom's bond to one of its light atoms can be several times too low. The layer's copies are spectators, and whatever the equation names is added to them. Every structure has that same count, which stay whole on the slab but are arranged anew, and its energy is taken against the layer alone, as its own search arranged it, which needn't be the lowest way. What is added can squeeze the spectators into the rest of a small cell, which can cost more than on a wide face at this coverage. Only a metal atom that is added, bare or in a complex, may bond to spectators, and not if one of its ligands is their like. Any other bond to one counts as another species, and so as another step. Whether such a layer would form, or last at a process's temperature, isn't tested here.", "the_layer_alone_in_rev-vdW-DF2": {"copies_by_their_bonds": {"C to 2 Rh": 7, "C to 1 Rh": 2, "C to 3 Rh": 1}}, "known_errors": ["Against 9 binding energies of H, O and small molecules on Ru, Rh and Ir, derived from measurements, the mean absolute error was 0.33 eV (29% of the mean size) in rev-vdW-DF2, 0.49 (43%) in r²SCAN+rVV10, 0.33 (29%) in optB88-vdW and 0.29 (25%) in RPBE. In rev-vdW-DF2, all of them were too strong. RPBE's error is mostly that of NH₃ and two alkanes, which it binds too weakly or not at all. In rev-vdW-DF2, 7 differences between them of over 0.2 eV (0.61 on average) were 25% off, and 100% had the right sign. So rev-vdW-DF2 missed our pass mark (0.2 eV and 25%, with differences under 50% off and 85% right in sign). Trends between faces are barely tested. No measured case had a halogen, a precursor or a large ligand, or was on Mo or a compound.", "That check is of clean faces. Among spectators only two values were checked, water's binding among O on Ru and CO's barrier to burning among O on Rh (with 0.44 of a layer, against the measured 0.5), and the mean absolute error was 0.18 eV (20% of the mean size) in rev-vdW-DF2, 0.33 (37%) in r²SCAN+rVV10, 0.18 (21%) in optB88-vdW and 0.27 (30%) in RPBE. These are too few for a pass.", "A lower arrangement may exist. A fragment that is no step's reactant has seldom had such a start.", "Of 161 random states and tops on covered faces, a search twice as long from another seed found one lower by over 0.1 eV for 29 (18%), by 1.12 eV at most, and only a higher one for 25. It found one for 1 of the 2 that had none.", "In 14 random cases with no spin in the narrower cells, VASP's r²SCAN+rVV10 gave the saddles' heights over their two ends within 0.008 eV of this program's on average (1.0% of their mean size), and 0.04 eV at worst."], "search": "The learned potential PET-MAD relaxed 68 starts, and then 32 changes to the lowest. Another learned potential relaxed the lowest again. DFT relaxed 5 of the proposed structures.", "reaction": "2 H2O(g) + CH4(g) → HCOO* + 3.5 H2(g)", "its_energy_eV": {"covered": {"rev-vdW-DF2": 1.76, "r²SCAN+rVV10": 1.7, "optB88-vdW": 1.61, "RPBE": 3.29, "range": "1.68 eV, 80% of their mean size (0.15 eV without RPBE)", "signs": "agree"}, "clean": {"rev-vdW-DF2": 0.7, "r²SCAN+rVV10": 0.77, "optB88-vdW": 0.56, "RPBE": 1.43}}, "rise_from_the_clean_face_eV": {"rev-vdW-DF2": 1.07, "r²SCAN+rVV10": 0.93, "optB88-vdW": 1.05, "RPBE": 1.86, "range": "0.93 eV, 76% of their mean size (0.14 eV without RPBE)", "signs": "agree"}, "in_rev-vdW-DF2": {"bonded": "O to 1 Rh (×2)", "bonded_on_the_clean_face": "O to 1 Rh (×2)", "bonds_to_the_slab_Å": {"O1–Rh(s)": [2.09], "O4–Rh(s)": [2.09]}, "own_bonds_Å": {"O1–C2": 1.27, "C2–H3": 1.1, "C2–O4": 1.27}, "bader_charge_e": -0.45, "bader_charges_e": {"O1": -1.07, "C2": 1.57, "H3": 0.13, "O4": -1.07}, "work_function_eV": {"the_layer_alone": 6.87, "with_it": 6.6}, "wavenumbers_cm-1": "129 133 161 318 326 346 749 966 1304 1307 1484 2972", "to_the_nearest_spectators_Å": ["O1–C(l) 2.83", "O4–C(l) 2.83", "O4–C(l) 3.21"], "structure_Å": "O1 0.00 0.00 1.19; C2 -0.97 0.61 1.74; H3 -1.14 0.40 2.81; O4 -1.75 1.43 1.19; Rh(s) 0.46 0.29 -0.83; Rh(s) -1.57 1.94 -0.83; C(l) 1.24 -2.37 0.26; C(l) -4.32 2.17 0.26; C(l) 0.06 4.08 1.41"}, "run_times": ["a search for a fragment's layers with the learned potential PET-MAD (116 atoms): 4,606 s on 16 vCPUs (AMD EPYC).", "anneals by molecular dynamics, and relaxations with a learned potential, and not DFT (92 atoms): 106 s on one shared H100.", "relaxations with a learned potential, and not DFT, 2 runs (92 to 96 atoms): 2 to 3 s each on one shared H100.", "rev-vdW-DF2 relaxation of a slab in our DFT code, 9 runs (92 to 96 atoms): 132 to 346 s each on 16 vCPUs (AMD EPYC, Intel Xeon).", "rev-vdW-DF2 single point on a slab in our DFT code, with a search for lower electronic states, 3 runs (92 to 96 atoms): 31 to 778 s each on 16 vCPUs (AMD EPYC, Intel Xeon).", "a search for a fragment's poses with the learned potential PET-MAD (76 atoms): 474 s on 16 vCPUs (AMD EPYC).", "a search for a fragment's poses among spectators with the learned potential PET-MAD (96 atoms): 373 s on 16 vCPUs (Intel Xeon).", "r²SCAN+rVV10 single point on a slab in our DFT code, with a search for lower electronic states, 2 runs (92 to 96 atoms): 217 to 227 s each on 16 vCPUs (AMD EPYC).", "optB88-vdW single point on a slab in our DFT code, with a search for lower electronic states, 2 runs (92 to 96 atoms): 66 to 137 s each on 16 vCPUs (AMD EPYC, Intel Xeon).", "RPBE single point on a slab in our DFT code, with a search for lower electronic states, 2 runs (92 to 96 atoms): 46 to 92 s each on 16 vCPUs (AMD EPYC).", "rev-vdW-DF2 force constants of an adsorbate by finite differences in our DFT code (96 atoms): 459 s on 16 vCPUs (AMD EPYC)."]}